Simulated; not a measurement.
{"formula": "Au5SnSb2", "space_group": "P2_1/m", "property": "Mössbauer parameters", "of": {"nucleus": "197Au"}, "method": {"name": "r²SCAN", "program": "dft", "known_error": "Those of linear gold(I) were 11 to 38% too small, and those of square-planar gold(III) up to 1.9 mm/s off, most of all where the measured one is near zero."}, "notes": ["Spin–orbit coupling is left out, which can move the gradients at and beside Au, Sn and Sb. In our tests it moved some heavy elements' by next to nothing, and Bi's in Bi₂Se₃ by over half."], "values": {"sites": {"Au1": {"isomer_shift_mm_per_s": null, "quadrupole_splitting_mm_per_s": 1.47, "Vzz_1e21_V_per_m2": 13.8, "asymmetry": 0.08, "Vzz_axis": "at 60° to its shortest bond (to Sn)"}, "Au2": {"isomer_shift_mm_per_s": null, "quadrupole_splitting_mm_per_s": 1.75, "Vzz_1e21_V_per_m2": 15.9, "asymmetry": 0.45, "Vzz_axis": "towards a neighbouring Au"}, "Au3": {"isomer_shift_mm_per_s": null, "quadrupole_splitting_mm_per_s": 1.03, "Vzz_1e21_V_per_m2": 9.24, "asymmetry": 0.57, "Vzz_axis": "at 71° to its shortest bond (to Sb)"}}}, "structure": {"cell": {"a": 4.262, "b": 12.258, "c": 6.981, "beta": 101.3}, "sites": [["Au", "2e", 0.0165, 0.25, 0.1779], ["Au", "4f", 0.2372, 0.082, 0.9585], ["Au", "4f", 0.2688, 0.1366, 0.5649], ["Sn", "2e", 0.8323, 0.25, 0.7729], ["Sb", "4f", 0.3332, 0.5805, 0.6907]], "relaxed_in": "r²SCAN", "starting_structure": "a calculated one from the Alexandria database"}, "ground_state": {"method": "r²SCAN", "program": "dft", "energy_above_hull_meV_per_atom": 42, "magnetic_order": "none"}, "notes_on_the_results": {"notes": ["The parameters are for atoms at rest. Velocities are for the γ ray of 77.3 keV. The splitting has the sign of eQVzz, for the ground level's tabulated quadrupole moment Q of +547 mb (Stone, IAEA, INDC(NDS)-0833, 2021). A site's number counts its element's sites in the structure's order.", "At Au1 the isomer shift comes out as +1.66 mm/s.", "At Au2 the isomer shift comes out as +1.82 mm/s.", "At Au3 the isomer shift comes out as +2.11 mm/s.", "By Löwdin's projections in the DFT code, Au1's d orbitals hold 9.67 electrons, and dxy + dx²−y² − (dxz + dyz)/2 − dz² is −0.06, with z along the axis of Vzz; Au2's d orbitals hold 9.71 electrons, and dxy + dx²−y² − (dxz + dyz)/2 − dz² is −0.11, with z along the axis of Vzz; Au3's d orbitals hold 9.65 electrons, and dxy + dx²−y² − (dxz + dyz)/2 − dz² is −0.01, with z along the axis of Vzz. These counts move charge from anions to cations, so they compare only between sites with like neighbours, and to about 0.03 electron. A positive imbalance makes Vzz more positive, but uneven p orbitals, which aren't counted, often outweigh it.", "The isomer shift is against a source in Pt, from the density at the nucleus by a straight line that is fitted to the measured shifts of 12 sites. It misses those by nearly a fifth of their range, so the shift isn't given as a value."]}, "run_times": {"this_property": ["r²SCAN single point with electric field gradients (16 atoms, 560 k-points): 64 s on 16 vCPUs (Intel Xeon).", "r²SCAN single point with electric field gradients on a coarser k-mesh as a check (16 atoms, 240 k-points): 88 s on 4 vCPUs (Intel Xeon).", "r²SCAN single point (16 atoms, 240 k-points): 57 s on 16 vCPUs (Intel Xeon).", "Together these used 38 vCPU-minutes."]}}